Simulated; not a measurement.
{"formula": "Na3ScU2N6", "space_group": "C2/m", "property": "electric field gradients and quadrupole couplings", "method": {"name": "r²SCAN", "program": "dft", "known_error": "In our tests on 74 crystals, 83 quadrupole couplings of various elements lay typically 10% from the measured ones, and within 25% four times in five, though small ones can be far off."}, "notes": ["The gradients are for atoms at rest. Vzz is the tensor's principal value of largest size. A coupling is the size of eQVzz/h, for the isotope's tabulated quadrupole moment Q (Stone, IAEA, INDC(NDS)-0833, 2021). A site's number counts its element's sites in the structure's order. The gradients are calculated with harder PAW data than usual, which can change the gradients at elements other than U by about a tenth.", "Spin–orbit coupling is left out, which can move the gradients at and beside U. In our tests it moved some heavy elements' by next to nothing, and Bi's in Bi₂Se₃ by over half.", "The remaining notes are on the crystal's structure and ground state.", "In our tests against measurement, r²SCAN bound U₂N₃ too strongly, by 0.12 to 0.15 eV per atom, though it had UN's formation energy right.", "The gap in r²SCAN is typically 20 to 30% too narrow, by our tests.", "With spin–orbit coupling a gap in r²SCAN is usually too narrow, so it needn't be nearer the real one than the gap without."], "values": {"sites": {"Na1": {"Vzz_1e21_V_per_m2": -0.95, "asymmetry": 0.07, "isotope": "23Na", "quadrupole_coupling_size_MHz": 2.38, "highest_NQR_line_MHz": 1.19}, "Na2": {"Vzz_1e21_V_per_m2": -0.84, "asymmetry": 0.13, "isotope": "23Na", "quadrupole_coupling_size_MHz": 2.12, "highest_NQR_line_MHz": 1.06}, "Sc": {"Vzz_1e21_V_per_m2": 4.21, "asymmetry": 0.0, "isotope": "45Sc", "quadrupole_coupling_size_MHz": 22.4, "highest_NQR_line_MHz": 4.8}, "U": {"Vzz_1e21_V_per_m2": 75.4, "asymmetry": 0.0, "Vzz_axis": "at 61° to its shortest bond (to N)"}, "N1": {"Vzz_1e21_V_per_m2": 1.19, "asymmetry": 0.67, "isotope": "14N", "quadrupole_coupling_size_MHz": 0.588, "highest_NQR_line_MHz": 0.539}, "N2": {"Vzz_1e21_V_per_m2": 1.2, "asymmetry": 0.69, "isotope": "14N", "quadrupole_coupling_size_MHz": 0.594, "highest_NQR_line_MHz": 0.549}}}, "structure": {"cell": {"a": 5.884, "b": 10.198, "c": 5.927, "beta": 109.3}, "sites": [["Na", "2a", 0, 0, 0], ["Na", "4g", 0, 0.3381, 0], ["Sc", "2d", 0, 0.5, 0.5], ["U", "4h", 0, 0.1668, 0.5], ["N", "4i", 0.2166, 0, 0.6869], ["N", "8j", 0.235, 0.3272, 0.6856]], "relaxed_in": "r²SCAN", "starting_structure": "a calculated one from the Alexandria database"}, "ground_state": {"method": "r²SCAN", "program": "dft", "energy_above_hull_meV_per_atom": 0, "magnetic_order": "none"}, "run_times": {"this_property": ["r²SCAN single point with electric field gradients (12 atoms, 294 k-points, 800 eV cutoff): 55 s on 4 vCPUs (AMD EPYC)."]}}